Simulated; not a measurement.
{"series": "Ge adatoms on θ-TaN(0001), with different endings", "what_changes": "the surface's ending", "about": "These values are gathered from the members' own records, and the series may have further members that aren't given here. A pair of members is compared in the methods that have both. The methods disagree on it if two put it in opposite orders, each by more than any stated margin, and it's otherwise too close to tell if one is within that margin. Signs are counted likewise. A percentage is null where the mean size is within the margin. Agreement between methods doesn't show that they're right.", "quantities": [{"quantity": "barrier for hopping, in the easiest direction, in eV", "methods_and_checks": ["Plane-wave PAW in the DFT code. Sites and paths were searched on a learned potential that was corrected to each member's first method, and were converged in every semilocal one, while any hybrid's values are single points. A barrier for hopping is the highest saddle on the lowest route that was found from the adatom's lowest site to a copy of it, less that site's energy. On flat faces, mostly of metals, r²SCAN+rVV10's barriers have a median error of 26% against 87 measurements, which misses our mark of 20%. Only 9 of them weren't on metals."], "members": [{"member": "bare θ-TaN(0001), ending in Ta", "note": "Its own record lists a doubt.", "rev-vdW-DF2": 0.349, "r²SCAN+rVV10": 0.296, "RPBE": 0.316}, {"member": "θ-TaN(0001), with a full layer of NH in the places of the next N", "note": "Its own record lists a doubt. The search's lowest site opens no bond of the surface's caps. A separate start, with the atom inside one of the surface's bonds to H, ended with one N–H bond open, 0.75 eV higher in rev-vdW-DF2. That is only a local minimum, and other such structures, which can be far lower, weren't sought.", "rev-vdW-DF2": 0.435, "r²SCAN+rVV10": 0.536, "RPBE": 0.447}], "agreement": {"margin": 0.02, "all methods": {"on_each_member's_sign": {"agree": 2, "disagree": 0}, "on_each_pair's_order": {"agree": 1, "disagree": 0}}, "r²SCAN+rVV10 against rev-vdW-DF2": {"on_each_member's_sign": {"agree": 2, "disagree": 0}, "on_each_pair's_order": {"agree": 1, "disagree": 0}, "mean_difference": 0.024, "mean_absolute_difference_as_percent_of_the_mean_size": 19.6, "mean_absolute_difference_in_changes_between_members_as_percent_of_their_mean_size": 179.1}, "RPBE against rev-vdW-DF2": {"on_each_member's_sign": {"agree": 2, "disagree": 0}, "on_each_pair's_order": {"agree": 1, "disagree": 0}, "mean_difference": -0.0105, "mean_absolute_difference_as_percent_of_the_mean_size": 5.7, "mean_absolute_difference_in_changes_between_members_as_percent_of_their_mean_size": 52.3}}}, {"quantity": "adsorption energy, in eV", "methods_and_checks": ["Plane-wave PAW in the DFT code. Sites and paths were searched on a learned potential that was corrected to each member's first method, and were converged in every semilocal one, while any hybrid's values are single points. An adsorption energy is from the clean slab and the free atom, and is negative where the atom binds. Against 26 measured adsorption energies of metal atoms, nearly all on metals, r²SCAN+rVV10's median error is 26% (0.53 eV; always guessing the measured median gives 15%), and it binds too strongly in 21. That misses our mark of 10%."], "members": [{"member": "bare θ-TaN(0001), ending in Ta", "note": "Its own record lists a doubt.", "rev-vdW-DF2": -4.977, "r²SCAN+rVV10": -5.225, "RPBE": -4.468}, {"member": "θ-TaN(0001), with a full layer of NH in the places of the next N", "note": "Its own record lists a doubt. The search's lowest site opens no bond of the surface's caps. A separate start, with the atom inside one of the surface's bonds to H, ended with one N–H bond open, 0.75 eV higher in rev-vdW-DF2. That is only a local minimum, and other such structures, which can be far lower, weren't sought.", "rev-vdW-DF2": -3.256, "r²SCAN+rVV10": -3.468, "RPBE": -2.564}], "agreement": {"margin": 0.02, "all methods": {"on_each_member's_sign": {"agree": 2, "disagree": 0}, "on_each_pair's_order": {"agree": 1, "disagree": 0}}, "r²SCAN+rVV10 against rev-vdW-DF2": {"on_each_member's_sign": {"agree": 2, "disagree": 0}, "on_each_pair's_order": {"agree": 1, "disagree": 0}, "mean_difference": -0.23, "mean_absolute_difference_as_percent_of_the_mean_size": 5.6, "mean_absolute_difference_in_changes_between_members_as_percent_of_their_mean_size": 2.1}, "RPBE against rev-vdW-DF2": {"on_each_member's_sign": {"agree": 2, "disagree": 0}, "on_each_pair's_order": {"agree": 1, "disagree": 0}, "mean_difference": 0.601, "mean_absolute_difference_as_percent_of_the_mean_size": 14.6, "mean_absolute_difference_in_changes_between_members_as_percent_of_their_mean_size": 10.6}}}]}